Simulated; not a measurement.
{"formula": "C10H14Br2Ru", "space_group": "P-1", "property": "band gap", "method": {"name": "HSE06, without phonons or spin–orbit coupling, but for the values that name the coupling", "program": "dft", "known_error": ""}, "notes": ["If this gap lies between the filled and the empty d levels of Ru, excitations within that shell can absorb light far below it.", "Coordinates of k are in the reciprocal axes of the conventional cell."], "caution": "The crystal's structure or ground state is in some doubt; see the notes after the results.", "values": {"band_gap_eV": 3.45, "gap_type": "indirect", "valence_top_at": "zone-boundary point k = (0, 0.5, 0)", "conduction_bottom_at": "zone-boundary point k = (0.5, 0, 0.5)", "least_direct_gap_eV": 3.5, "least_direct_gap_at": "zone-boundary point k = (0.5, 0, 0.5)", "band_gap_with_spin_orbit_eV": 3.4}, "structure": {"cell": {"a": 7.702, "b": 8.396, "c": 9.524, "alpha": 89.67, "beta": 75.18, "gamma": 68.75}, "sites": [["Ru", "2i", 0.1473, 0.48, 0.2976], ["C", "2i", 0.0362, 0.8604, 0.1679], ["C", "2i", 0.1854, 0.6893, 0.1744], ["C", "2i", 0.2179, 0.5483, 0.0772], ["C", "2i", 0.2669, 0.8118, 0.383], ["C", "2i", 0.2956, 0.6652, 0.2793], ["C", "2i", 0.3526, 0.3802, 0.0822], ["C", "2i", 0.3772, 0.2351, 0.9788], ["C", "2i", 0.4248, 0.4977, 0.2859], ["C", "2i", 0.4534, 0.3531, 0.1913], ["C", "2i", 0.4161, 0.8229, 0.7906], ["H", "2i", 0.05, 0.151, 0.9033], ["H", "2i", 0.0589, 0.0825, 0.7242], ["H", "2i", 0.1048, 0.9511, 0.1256], ["H", "2i", 0.1321, 0.5676, -0.0003], ["H", "2i", 0.1301, 0.8461, 0.4681], ["H", "2i", 0.3084, 0.2838, 0.8921], ["H", "2i", 0.3121, 0.1484, 0.0353], ["H", "2i", 0.2773, 0.8589, 0.8737], ["H", "2i", 0.2627, 0.9262, 0.3262], ["H", "2i", 0.3842, 0.778, 0.4354], ["H", "2i", 0.3867, 0.8274, 0.6845], ["H", "2i", 0.5308, 0.1612, 0.9292], ["H", "2i", 0.4985, 0.4753, 0.3713], ["H", "2i", 0.5213, 0.0818, 0.1982], ["Br", "2i", 0.0525, 0.6845, 0.752], ["Br", "2i", 0.1705, 0.3112, 0.5262]], "relaxed_in": "r²SCAN+rVV10", "starting_structure": "a measured one from the Crystallography Open Database"}, "ground_state": {"method": "r²SCAN+rVV10", "program": "dft", "energy_above_hull_meV_per_atom": 58, "band_gap_eV": 2.36, "magnetic_order": "none"}, "notes_on_the_results": {"notes": ["The gap with spin–orbit coupling is HSE06's, less the 0.05 eV that the coupling takes from the gap in r²SCAN on this structure.", "The remaining notes are on the crystal's structure and ground state.", "The crystal's relaxation moved far from the starting structure."]}, "run_times": {"this_property": ["HSE06 single point with band energies (54 atoms, 18 k-points, bands at 6 k-points): 29 s on 32 vCPUs (Intel Xeon).", "r²SCAN single point, 2 runs (54 atoms): 4 s (18 k-points) and 15 s (80 k-points) on 16 vCPUs (AMD EPYC).", "r²SCAN single point with band energies, 3 runs (54 atoms, 18 k-points): from 9 s (bands at 38 k-points) to 23 s (bands at 107 k-points) on 16 vCPUs (AMD EPYC), summing to 43 s.", "r²SCAN+SOC single point with band energies (54 atoms, 18 k-points, with a search for the band edges over many further k-points): 32 s on 16 vCPUs (Intel Xeon).", "Together these used 41 vCPU-minutes.", "Of these, the runs added for a study of the band edges with spin–orbit coupling (methods run: r²SCAN, r²SCAN+SOC) used 25 vCPU-minutes.", "A calculation may also rest on runs that weren't added for it."]}}